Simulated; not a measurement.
{"film": "amorphous In–Ga–Zn oxide (In:Ga:Zn = 1:3:6)", "defect": "one H in an oxygen vacancy", "method": "Plane-wave PAW DFT in VASP 6.6.1, with the potentials In_d, Ga_d_GW, Zn, O and H, at 450 eV, in a periodic amorphous cell of about 72 metal atoms, made self-consistent at the one k-point (¼, ¼, ¼). Each run begins with a rough one in PBEsol, which in a charged cell gives a BRMIX warning, as it starts from neutral atoms. Every run is a single point at a structure that r²SCAN relaxed in our DFT code, in a cell that a learned potential had quenched. A defect's structure is a minimum from a search about one site. It needn't be the lowest there, nor its charge the stable one. The cell has one defect for about 100 O, and a uniform background cancels any charge. Its O are matched to the perfect film's by the least movement, which also names any vacant site, and a distance from the defect is from the nearest of that site and its H. r²SCAN and LAK are meta-GGAs, and HSE06 is a screened hybrid. A shift is a core electron's binding energy, as XPS sees it, less its element's mean in the perfect cell. An initial-state shift has no hole, and is that of the depth of r²SCAN's 1s level, for the metals too. A shift with the hole comes from the cost in total energy of taking an electron from one atom's O 1s, In 3d, Ga 2p or Zn 2p shell and out of the cell, while the valence electrons relax, without spin, and the atoms and the other core electrons are held. That cost less the 1s level's depth is set against its mean over eight O, or two atoms of that metal, drawn at random from the perfect cell, and the difference is added to the initial-state shift. A defect's cell is aligned with the perfect one on the levels of the half of the atoms that lie furthest from the defect. The atoms described are any hydroxyl's O, the nearest metal to any H on metal and, where electrons are trapped, the nearby metal or pair of metals whose spheres gain most s electrons in r²SCAN. Beside an H, those must also match the metals that hold the electrons in our DFT code. If that leaves no O or no metal, the most changed one is added, which is that within 4 Å whose 1s level the defect moves most, up or down. In, Ga and Zn count as bonded to O within 2.65, 2.35 and 2.5 Å, and to H within 2.45, 2.2 and 2.25, and H to O within 1.3.", "film's_making": "The film is modelled by 8 cubic, periodic and stoichiometric cells of 154 atoms, with no surface and no hydrogen of their own. A learned potential cooled each from a melt, at 10 K/ps from 1,900 to 700 K, at no pressure. r²SCAN relaxed the cells to zero pressure, though a cube keeps a shear stress of about 1 GPa, and aged them: it put a vacancy (neutral, and +2) or a proton at each O, or a hydride beside each metal atom, relaxed, undid that and relaxed again, and kept any form that was over 0.04 eV lower with no O–O or metal–metal bond. A wider search can still find lower ones. A sputtered or ALD film isn't made so, and its structure may differ.", "known_errors": "An initial-state shift can have the wrong sign beside a defect: in our first 450 or so defects, r²SCAN's hole added 0.4 to 1.0 eV at a hydroxyl, and took 0.3 to 1.0 eV from a metal with trapped electrons, 0.2 ± 0.1 from a hydride's metal and 0.1 ± 0.2 from an O beside a vacancy. Beside a charged defect that was alone, with no free carriers, the shifts would be roughly 0.2 eV higher for each positive charge and lower for each negative one, which can be 100% of them, and that isn't added. The few drawn atoms leave the zero of the shifts with a hole unsure by about 0.04 eV, or 8% of a shift of 0.5 eV. In five defects' cells, a cutoff of 600 eV or four k-points moved r²SCAN's shifts by at most 0.01 eV, or 2% of their mean size. Between gases, such shifts were within about 5% of those of PySCF with all electrons, though each metal had only two or three gases. No larger cell was tried, and no second code has repeated a film.", "lab_check": "Against hydroxyls' measured O 1s shifts in eight crystalline hydroxides and oxyhydroxides, r²SCAN's were 14% (0.16 eV) off on average, mostly too small, which passes our bar of 25%. LAK's and HSE06's were 12% off. In amorphous InGaZnO₄, ZnGa₂O₄ and ZnAl₂O₄, seven separations of O 1s from a metal's line, less the same in that metal's own oxide, were 92% (0.23 eV) off in r²SCAN, which misses that bar, though the sources themselves scatter by 0.1 to 0.3 eV. The shifts of metal–metal bonds in GaSe and InSe had the right sign and were 33% too small, but are too few for a test. No shift at a vacancy or a hydride was checked.", "series": "XPS shifts: single H atoms in oxygen vacancies in amorphous In–Ga–Zn oxide (In:Ga:Zn = 1:3:6)", "cell": {"name": "cell 5, site 132", "atoms_with_no_defect": "In7 Ga21 Zn42 O84", "side_Å": 12.36, "film's_density_g/cm³": 5.44}, "charge": "+1", "hydrogen_is": "H on metal", "metals_about_the_vacant_site_in_the_perfect_film": "InGaZn2", "atoms_within_4_Å_of_the_defect_or_described_below,_by_their_numbers_in_this_cell,_xyz_in_Å": "the vacant site: -0.51 0.39 -0.37; H 153: 0.00 0.00 0.00; Zn 63: -0.47 0.36 1.54; Zn 48: 0.71 -0.93 -1.21; O 82: -1.79 1.10 -2.12; Ga 26: -2.81 0.95 -0.56; In 6: -0.01 2.17 -1.97; O 148: -2.40 0.91 1.25; O 81: 1.60 2.17 -0.60; Zn 68: -1.97 -2.06 -0.24; O 114: -0.35 -2.58 -1.24; O 109: -3.25 -0.79 -0.95; O 137: 2.26 -0.62 1.96; O 116: 1.13 -0.18 -2.90; O 96: -0.31 -0.80 3.02; O 117: 2.38 -1.95 -0.74; O 75: -0.16 2.17 2.34; O 98: -0.84 3.62 -0.58; Zn 65: 1.36 2.84 1.25; Ga 22: 3.37 -0.73 0.29; Ga 9: 1.15 -1.87 2.74; Zn 62: -2.98 -0.29 -3.02; O 151: 0.69 -3.30 1.70; Zn 41: -2.14 2.64 2.21; O 86: -2.47 -2.45 1.62; Zn 49: 0.99 -3.77 -0.21; O 76: -3.77 2.54 -0.72", "atoms": [{"line": "O 1s of atom 148", "is": "the most changed O within 4 Å", "neighbours_(and_how_many_O_each_metal_has)": "Ga at 1.86 Å (4 O), Zn at 1.99 Å (4 O), Zn at 2.02 Å (3 O), Zn at 2.03 Å (5 O)", "from_the_defect_Å": 2.54, "in_the_perfect_film": "Ga at 1.92 Å (5 O), Zn at 1.97 Å (5 O), Zn at 1.98 Å (4 O), Zn at 2.08 Å (4 O)", "moved_from_there_Å": 0.15, "initial-state_shift_in_r²SCAN_eV": 0.71, "of_which_the_change_from_the_perfect_film_eV": 0.82, "shift_with_the_hole_eV": {"r²SCAN": 0.72, "LAK": 0.71, "HSE06": 0.73}}, {"line": "Zn 2p of atom 63", "is": "the nearest metal to an H on metal", "neighbours": "O at 1.89, 2.00 and 2.02 Å; H at 1.65 Å; nearest metal Zn at 2.90 Å", "from_the_defect_Å": 1.65, "in_the_perfect_film": "O at 1.90, 1.92, 1.99 and 2.08 Å; nearest metal Zn at 2.83 Å", "moved_from_there_Å": 0.08, "initial-state_shift_in_r²SCAN_eV": 0.84, "of_which_the_change_from_the_perfect_film_eV": 0.89, "shift_with_the_hole_eV": {"r²SCAN": 0.53, "LAK": 0.52, "HSE06": 0.54}}], "other_atoms_within_4_Å": {"columns": "the atom (and its neighbours), its distance from the defect in Å, its initial-state shift in r²SCAN, and the change in that from the perfect film, in eV", "rows": ["Zn 48 (3 O and 1 H, was 4 O) 1.68 0.65 0.49", "O 82 (InGaZn, was InGaZn2) 2.28 0.11 0.45", "Ga 26 (4 O, was 5 O) 2.38 0.23 0.30", "In 6 (5 O, was 6 O) 2.45 0.59 0.41", "O 81 (InGaZn) 2.76 0.06 0.39", "Zn 68 (4 O) 2.85 0.40 0.08", "O 114 (Zn4) 2.89 0.34 0.07", "O 109 (GaZn3) 3.04 -0.15 0.07", "O 137 (Ga3) 3.05 0.28 0.05", "O 116 (GaZn2, was InGaZn2) 3.07 -0.23 -0.08", "O 96 (InGaZn) 3.14 -0.10 0.04", "O 117 (Ga2Zn2) 3.16 0.54 0.05", "O 75 (GaZn3) 3.19 0.61 0.30", "O 98 (InGa2) 3.26 0.44 0.22", "Zn 65 (4 O) 3.39 -0.01 0.25", "Ga 22 (5 O) 3.46 0.07 0.15", "Ga 9 (4 O) 3.51 0.21 -0.07", "Zn 62 (4 O) 3.69 0.23 0.25", "O 151 (Ga2Zn) 3.78 0.17 -0.01", "Zn 41 (4 O) 3.79 0.64 0.39", "O 86 (InGaZn) 3.83 -0.10 -0.05", "Zn 49 (5 O) 3.90 0.35 0.17", "O 76 (Ga2Zn) 3.93 0.40 0.39"]}, "initial-state_shifts_in_r²SCAN_of_the_cell's_83_O": {"mean_change_from_the_perfect_film_of_the_14_within_4_Å_eV": 0.19, "greatest_eV": {"here": 1.01, "at_the_same_sites_in_the_perfect_film": 1.12}, "number_over_+0.8_eV": {"here": 2, "at_the_same_sites_in_the_perfect_film": 2}}, "rough_addition_to_the_shifts_beside_the_defect_if_it_were_alone,_with_no_background_or_free_carriers,_as_a_point_charge_in_the_film's_calculated_static_permittivity_eV": 0.23, "mean_seconds_for_one_hole_on_16_vCPUs,_with_the_last_two_starting_from_r²SCAN's_orbitals": {"the start in PBEsol": 228, "r²SCAN": 312, "LAK": 386, "HSE06": 2687}, "run_times": ["r²SCAN ground state, with core levels and field gradients, in VASP, 2 runs (154 atoms): 369 to 549 s each on 16 vCPUs (AMD EPYC).", "single points with a core hole in r²SCAN, then LAK, then HSE06, in VASP, 2 runs (154 atoms): 3,008 to 4,219 s each on 16 vCPUs (AMD EPYC).", "LAK ground state, with core levels and field gradients, in VASP (154 atoms): 687 s on 16 vCPUs (AMD EPYC).", "HSE06 ground state, with core levels and field gradients, in VASP (154 atoms): 3,410 s on 16 vCPUs (AMD EPYC)."]}